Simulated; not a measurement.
{"material": "amorphous CaMgSi₂O₆", "defect": "Ti in place of Mg", "method": "These results are calculated by density functional theory, in the hybrid HSE06 unless a key names another functional. The film is modelled by 6 periodic cells, with no surface, which were chosen from 8 for a low energy, a wide gap and few dangling bonds. First the learned potential PET-MAD-S 1.6 quenched them from the melt at about 70 K/ps, with springs to keep hot anions from pairing. r²SCAN then aged each by keeping whichever of over 100 local disturbances lowered it, and r²SCAN+rVV10 relaxed it to zero stress. Plain r²SCAN then relaxed its atoms once more. Each site is a random Mg atom of a cell. The film only relaxes about the defect, and isn't melted or annealed with it, so an impurity that was there during growth may be bonded otherwise. Our plane-wave PAW DFT code relaxed each charge at fixed volume and spin, first in r²SCAN (500 eV) from distorted starts and from the neighbouring charges' structures, and then in HSE06 (450 eV) from the best of those, at the k-point (¼, ¼, ¼), with Γ too for the band edges. Spin–orbit coupling and zero-point motion are left out. Charged cells have Kumagai and Oba's correction, and vertical levels that of Gake et al., both in our own code, with the film's dielectric constants from perturbation theory in r²SCAN, at Γ in one to three of its cells.", "known_error": "In our tests, mostly on vacancies, H and main-group guests in oxides and nitrides, a site's thermodynamic level in HSE06 moved by 0.05 eV in VASP at the same structures (root mean square), by 0.2 in a cell four times as large, and by 0.2 with 60% more starts, which moved a mean of six sites by 0.1. Most hardly moved, and a few by 1 eV or more. Those starts moved HSE06's vertical levels by 0.4 eV, and formation energies in both HSE06 and r²SCAN by 0.2, apart from two sites in Si₃N₄. Where we compared them, HSE06's gaps of such cells lay from about 1.5 eV under measured ones (SiO₂ and AlN) to about 1 over (Nb₂O₅), so whether a level near an edge is in a real film's gap isn't settled.", "check_against_measurements": "In HSE06, eleven vertical levels in amorphous oxides were 0.9 eV from measured absorption, photoemission and detrapping energies (root mean square), which misses our bar of 0.6, though an absorption also has the attraction that these leave out. The error in a change was 1.2 eV, against 2.1 for predicting none. HSE06's thermodynamic levels in two silicate glasses failed against redox potentials in melts: under 80% of pairs were in order, and changes were worse than predicting none. A melt compensates each charge and these cells don't, and the errors follow the defect's charge, by about 1 eV for each unit.", "warnings": ["Some of these results are doubtful; see the notes after them."], "definitions": "A level is the Fermi level at which two relaxed charges are equal in energy, whatever barrier lies between them. A vertical level keeps the atoms of its first charge, and has no attraction between electron and hole. Each method's edges are its own highest filled and lowest empty levels of the same cell with nothing added. They can be tail states, and they and the film's own traps can lie on the miscoordinated atoms that a fast quench leaves. U is the level at which a charge gains an electron less that at which it loses one. It is given only at sites where every carrier is on or beside the defect, and the spin on the Ti changes in both steps with no bond between anions made or broken, so its mean needn't be the difference of the mean levels. A carrier counts as spread if under about half of it lies in a sphere of 15 atoms' volume. So small a cell can't hold a shallow, hydrogen-like state. A state with no unpaired electron is spin-restricted. Each method has its own state of each charge, which is the lowest that it found, except that one with a spread carrier has to be 0.7 eV lower to count, and one with a carrier trapped elsewhere 0.5 eV. Charges that weren't tried can be lower, as the film itself can trap further carriers. A bond is any contact within 0.45 Å of the covalent radii's sum that no third atom bridges at over 80°. Formation energies have the Fermi level at the method's own valence edge, and exchange atoms with ω-Ti and hcp Mg. They leave out what the glass itself gained, where undoing the defect shows a gain. If the Ti held all the change, its formal valence would be the charge plus 2. An atom's spin or share is that in its Voronoi cell.", "charges_tried": ["+2", "+1", "0", "−1"], "site": "2 of 6", "place_angstrom": [7.03, 7.06, 3.9], "bonds_of_the_Mg_that_was_there_in_r2scan": "O at 1.90, O at 2.01, O at 2.04, O at 2.11, O at 2.30 Å", "the_host_cells_atoms_by_number_of_bonds_in_r2scan": {"Ca": {"5": 3, "6": 5, "7": 3}, "Mg": {"4": 5, "5": 6}, "O": {"2": 9, "3": 41, "4": 16}, "Si": {"4": 21, "5": 1}}, "structure_before_relaxing_made_from_the_r2scan_host": {"lattice_angstrom": [[10.916, -0.122, -0.062], [-0.125, 11.367, -0.195], [-0.061, -0.194, 11.005]], "positions_angstrom": {"Ca1": [7.55, 8.41, 9.04], "Ca2": [5.87, 8.52, 1.14], "Ca3": [9.68, 10.27, 0.47], "Ca4": [5.03, 11.3, 2.73], "Ca5": [4.55, 0.19, 9.79], "Ca6": [9.97, 0.04, 7.39], "Ca7": [4.34, 5.27, 10.69], "Ca8": [2.79, 11.1, 6.45], "Ca9": [8.53, 0.28, 3.99], "Ca10": [2.56, 2.76, 1.06], "Ca11": [0.23, 5.82, 1.56], "Mg12": [6.17, 10.83, 6.07], "Mg13": [8.27, 5.91, 6.79], "Mg14": [3.51, 3.0, 7.31], "Mg15": [2.06, 3.99, 4.24], "Mg16": [1.91, 9.41, 3.93], "Mg17": [10.62, 3.26, 6.41], "Mg18": [1.49, 9.63, 9.08], "Mg19": [2.41, 7.91, 0.23], "Mg20": [10.42, 2.59, 0.04], "Mg21": [8.84, 5.02, 9.61], "O22": [5.82, 8.93, 3.35], "O23": [6.11, 5.56, 7.05], "O24": [2.16, 9.86, -0.03], "O25": [0.67, 6.61, 10.2], "O26": [10.17, 8.91, 6.42], "O27": [10.77, 3.45, 1.85], "O28": [2.44, 4.23, 6.12], "O29": [8.95, 1.92, 6.21], "O30": [3.73, 0.64, 0.91], "O31": [1.53, 5.12, 8.26], "O32": [0.87, 7.99, 7.97], "O33": [1.25, 0.25, 1.91], "O34": [9.0, 4.14, 7.51], "O35": [4.6, 3.73, 1.07], "O36": [1.58, -0.03, 4.61], "O37": [4.06, 7.04, 1.43], "O38": [8.6, 8.23, 4.37], "O39": [8.13, 8.43, 0.24], "O40": [1.08, 1.72, 10.35], "O41": [7.78, 7.82, 6.78], "O42": [5.46, 9.27, 10.07], "O43": [3.37, 7.87, 3.91], "O44": [9.15, 1.21, 0.62], "O45": [8.64, 3.17, 3.54], "O46": [1.06, -0.16, 8.4], "O47": [6.84, 5.06, 9.49], "O48": [1.63, 7.56, 1.97], "O49": [4.54, 9.89, 5.4], "O50": [0.08, 3.9, 4.6], "O51": [8.09, 10.35, 5.83], "O52": [2.18, 4.82, -0.11], "O53": [7.13, 6.9, 2.01], "O54": [9.38, 6.68, 8.59], "O55": [10.53, 1.39, 3.52], "O56": [6.74, 0.68, 10.49], "O57": [9.73, 7.43, 2.19], "O58": [6.94, 2.54, 1.41], "O59": [7.98, 5.51, 4.82], "O60": [3.58, 7.37, 9.76], "O61": [3.52, 6.45, 6.89], "O62": [8.41, 10.5, 8.95], "O63": [3.03, 1.5, 8.49], "O64": [10.56, 8.85, 9.86], "O65": [6.27, 0.13, 8.07], "O66": [4.47, 4.15, 8.6], "O67": [3.14, 10.11, 2.44], "O68": [1.95, 9.14, 5.95], "O69": [2.57, 5.38, 3.05], "O70": [10.58, 4.06, 9.94], "O71": [4.31, 1.92, 5.89], "O72": [9.77, 9.99, 2.8], "O73": [0.57, 2.19, 7.68], "O74": [5.46, 7.32, 5.29], "O75": [6.42, 4.52, 2.96], "O76": [5.06, 2.31, 3.29], "O77": [6.58, 3.3, 5.18], "O78": [0.99, 6.52, 6.03], "O79": [7.11, 11.32, 1.77], "O80": [6.36, 0.7, 4.76], "O81": [3.43, 9.79, 8.48], "O82": [6.66, 3.04, 7.7], "O83": [8.5, 1.64, 8.71], "O84": [2.1, 2.29, 3.29], "O85": [5.36, 7.97, 7.89], "O86": [9.0, 5.64, 11.42], "O87": [11.2, 8.17, 4.28], "Si88": [5.54, 2.09, 4.88], "Si89": [1.19, 0.97, 3.42], "Si90": [8.63, 8.83, 5.91], "Si91": [10.26, 3.02, 3.32], "Si92": [7.48, 4.16, 4.14], "Si93": [7.57, 1.14, 0.92], "Si94": [2.95, 6.87, 2.62], "Si95": [5.7, 3.31, 2.12], "Si96": [5.08, 6.8, 6.8], "Si97": [9.91, 8.52, 3.38], "Si98": [8.23, 2.68, 7.43], "Si99": [2.12, 5.64, 6.83], "Si100": [10.7, 7.46, 9.08], "Si101": [7.5, 0.35, 9.07], "Si102": [1.03, 5.01, 9.79], "Si103": [8.46, 7.11, 1.14], "Si104": [2.51, 10.88, 1.17], "Si105": [0.72, 8.18, 6.21], "Si106": [1.42, 1.39, 8.8], "Si107": [4.73, 8.59, 4.47], "Si108": [4.36, 8.6, 9.08], "Si109": [6.01, 4.41, 8.29], "Ti110": [7.03, 7.06, 3.9]}}, "gap_in_hse06_ev": 5.88, "gap_in_r2scan_ev": 4.75, "levels": [{"charges": "+2/+1", "above_valence_edge_in_hse06_ev": 2.62, "below_conduction_edge_in_hse06_ev": 3.26, "above_valence_edge_in_r2scan_ev": 2.07}, {"charges": "+1/0", "above_valence_edge_in_hse06_ev": 4.07, "below_conduction_edge_in_hse06_ev": 1.81, "above_valence_edge_in_r2scan_ev": 3.38}, {"charges": "0/−1", "above_valence_edge_in_hse06_ev": 6.31, "below_conduction_edge_in_hse06_ev": -0.43, "above_valence_edge_in_r2scan_ev": 5.18, "notes_on_hse06": ["Here it lies above the conduction edge, so charge −1 is at best metastable."]}], "vertical_levels": [{"from_charge": "+2", "to_charge": "+1", "above_valence_edge_in_hse06_ev": 4.21, "below_conduction_edge_in_hse06_ev": 1.67}, {"from_charge": "+1", "to_charge": "+2", "above_valence_edge_in_hse06_ev": 0.51, "below_conduction_edge_in_hse06_ev": 5.37}, {"from_charge": "+1", "to_charge": "0", "above_valence_edge_in_hse06_ev": 5.61, "below_conduction_edge_in_hse06_ev": 0.27}, {"from_charge": "0", "to_charge": "+1", "above_valence_edge_in_hse06_ev": 2.54, "below_conduction_edge_in_hse06_ev": 3.34}, {"from_charge": "−1", "to_charge": "0", "above_valence_edge_in_hse06_ev": 3.33, "below_conduction_edge_in_hse06_ev": 2.55}], "u_by_charge_in_hse06_ev": {"+1": 1.45, "0": 2.24}, "states_in_hse06": [{"charge": "+2", "unpaired_electrons": 0, "lowest_of_the_charges_tried_at_fermi_levels": "below 2.62 eV", "formation_energy_in_r2scan_ev": -3.69, "correction_included_in_hse06_ev": 0.77, "bonds_of_the_added_Ti": "O at 1.73, O at 1.93, O at 1.94, O at 1.95, O at 2.15, O at 2.23 Å", "unpaired_electrons_tried_in_either_method": [0], "starts": {"HSE06": 2, "r²SCAN": 7}, "largest_force_ev_per_angstrom": 0.026, "relaxed_positions_of_atoms_that_moved_over_0.15_angstrom": {"Ca1": [7.66, 8.58, 9.25], "Ca3": [10.27, 10.79, 0.17], "Ca4": [4.92, 11.61, 2.47], "Ca5": [4.6, 0.33, 9.69], "Ca6": [9.95, 0.14, 7.26], "Ca9": [8.48, 0.28, 3.69], "Ca10": [2.41, 2.76, 0.99], "Ca11": [0.37, 5.79, 1.76], "Mg12": [6.27, 10.84, 5.95], "Mg18": [1.67, 9.71, 8.97], "Mg19": [2.17, 7.94, 0.04], "Mg20": [10.22, 2.69, 0.07], "O22": [6.02, 8.6, 3.58], "O23": [6.17, 5.57, 7.24], "O24": [1.81, 9.91, -0.08], "O25": [0.52, 6.61, 10.21], "O26": [10.24, 8.71, 6.27], "O30": [3.6, 0.63, 0.72], "O32": [0.79, 8.11, 8.18], "O36": [1.77, 0.0, 4.59], "O37": [4.44, 6.83, 1.64], "O38": [8.77, 8.33, 4.01], "O39": [7.56, 7.72, 0.15], "O40": [0.79, 1.59, 10.35], "O41": [7.79, 7.72, 6.13], "O42": [5.53, 9.41, 10.11], "O44": [8.99, 1.27, 0.78], "O47": [6.81, 4.8, 9.64], "O48": [1.88, 7.43, 1.79], "O51": [8.25, 10.35, 5.62], "O53": [7.48, 6.73, 2.48], "O54": [9.25, 6.66, 8.51], "O57": [9.79, 7.54, 1.75], "O58": [6.57, 2.09, 1.67], "O60": [3.64, 7.53, 9.9], "O61": [3.53, 6.46, 7.12], "O62": [8.5, 10.65, 8.88], "O63": [2.91, 1.52, 8.58], "O64": [10.01, 8.72, 9.96], "O65": [6.37, 0.16, 7.94], "O67": [3.26, 10.07, 2.24], "O72": [9.6, 10.14, 2.29], "O74": [5.37, 7.14, 5.39], "O75": [6.45, 4.4, 2.82], "O76": [4.8, 2.46, 3.43], "O78": [1.06, 6.59, 6.15], "O79": [6.91, 11.0, 1.54], "O80": [6.28, 0.69, 4.61], "O86": [8.95, 5.26, 11.61], "O87": [11.28, 8.49, 3.7], "Si90": [8.81, 8.85, 5.59], "Si93": [7.42, 0.96, 0.89], "Si94": [3.14, 6.79, 2.58], "Si95": [5.53, 3.24, 2.16], "Si96": [5.09, 6.76, 6.97], "Si97": [10.0, 8.72, 2.85], "Si100": [10.49, 7.47, 9.16], "Si103": [8.43, 6.83, 1.12], "Si105": [0.83, 8.17, 6.5], "Si107": [4.75, 8.46, 4.58], "Si108": [4.47, 8.68, 9.14], "Ti110": [7.21, 7.17, 4.13]}}, {"charge": "+1", "unpaired_electrons": 1, "carriers": "on or beside the defect", "lowest_of_the_charges_tried_at_fermi_levels": "above 2.62 eV and below 4.07 eV", "formation_energy_in_r2scan_ev": -1.62, "correction_included_in_hse06_ev": 0.31, "bonds_of_the_added_Ti": "O at 1.81, O at 2.04, O at 2.05, O at 2.13, O at 2.13 Å", "atoms_with_most_spin": [{"atom": "Ti110", "spin": 0.91}], "unpaired_electrons_tried_in_either_method": [1], "starts": {"HSE06": 2, "r²SCAN": 11}, "largest_force_ev_per_angstrom": 0.021, "relaxed_positions_of_atoms_that_moved_over_0.15_angstrom": {"Ca4": [4.97, 11.43, 2.68], "O22": [5.88, 8.8, 3.42], "O53": [7.26, 6.94, 2.12]}}, {"charge": "0", "unpaired_electrons": 2, "carriers": "on or beside the defect", "lowest_of_the_charges_tried_at_fermi_levels": "above 4.07 eV", "formation_energy_in_r2scan_ev": 1.76, "bonds_of_the_added_Ti": "O at 2.02, O at 2.17, O at 2.18, O at 2.24, O at 2.37, O at 2.50 Å", "atoms_with_most_spin": [{"atom": "Ti110", "spin": 1.75}], "unpaired_electrons_tried_in_either_method": [0, 2], "starts": {"HSE06": 2, "r²SCAN": 15}, "largest_force_ev_per_angstrom": 0.038, "relaxed_positions_of_atoms_that_moved_over_0.15_angstrom": {"O53": [7.01, 6.78, 1.76], "O57": [9.58, 7.34, 2.27], "O59": [8.12, 5.42, 4.89], "Ti110": [6.97, 6.89, 3.78]}}, {"charge": "−1", "unpaired_electrons": 1, "carriers": "on or beside the defect", "formation_energy_in_r2scan_ev": 6.94, "correction_included_in_hse06_ev": 0.13, "bonds_of_the_added_Ti": "O at 1.98, O at 2.19, O at 2.30, O at 2.31, O at 2.33, Si at 2.38, O at 2.63 Å", "atoms_with_most_spin": [{"atom": "Ti110", "spin": 0.92}], "other_minima": [{"uncorrected_energy_over_this_in_hse06_ev": -0.1, "unpaired_electrons": 3, "carriers": "some trapped elsewhere in the film"}, {"uncorrected_energy_over_this_in_hse06_ev": 0.18, "unpaired_electrons": 1}], "unpaired_electrons_tried_in_either_method": [1, 3], "starts": {"HSE06": 3, "r²SCAN": 15}, "largest_force_ev_per_angstrom": 0.033, "relaxed_positions_of_atoms_that_moved_over_0.15_angstrom": {"Ca2": [5.66, 8.63, 1.01], "Ca3": [9.69, 10.06, 0.7], "Ca7": [4.62, 5.39, 10.81], "Ca9": [8.54, 0.4, 4.08], "Ca11": [0.01, 5.94, 1.57], "O22": [5.87, 8.71, 3.26], "O39": [7.93, 8.55, 0.34], "O42": [5.44, 9.41, 9.98], "O48": [1.59, 7.43, 2.05], "O49": [4.61, 9.88, 5.25], "O53": [6.56, 6.63, 1.34], "O57": [9.88, 7.87, 1.92], "O58": [7.09, 2.62, 1.34], "O62": [8.35, 10.49, 8.8], "O69": [2.78, 5.31, 3.16], "O71": [4.29, 2.09, 5.8], "O72": [9.73, 10.14, 3.08], "O75": [6.6, 4.55, 2.94], "O76": [5.22, 2.36, 3.25], "O86": [8.93, 5.81, 11.47], "Si95": [5.86, 3.36, 2.08], "Si103": [8.22, 7.19, 1.27], "Ti110": [6.99, 6.82, 3.27]}}], "notes_on_the_results": {"warnings": ["HSE06 often shares a hole between two O in silica, as at five of our six sites of Al there, where spin resonance finds it on one."]}}